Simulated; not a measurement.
{"formula": "YCuIn", "space_group": "P-62m", "property": "Bader charges", "method": {"name": "r²SCAN, with Bader's analysis of the density", "program": "our DFT code", "known_error": "In our tests on over 100 crystals, our DFT code's and VASP's mean charges of an element differed by 0.01 e in the median, and by about 0.3 e at most, in perchlorates, where our DFT code's match a calculation with all the electrons."}, "notes": ["Sites are numbered by element in the order of the structure's list, and are given only where an element's atoms differ by 0.05 e or more.", "A Bader charge is not an oxidation state: in a salt it's usually smaller, and in an alloy it also counts how the atoms share the space.", "Our own script averages the atoms' charges, and gives any maximum of the density on a bond between two like atoms of a non-metal or metalloid to those atoms.", "Electrons between the atoms, as in an electride, count as an atom's unless the density has a maximum there."], "structure": {"cell": {"a": 7.488, "c": 3.877}, "sites": [["Y", "3f", 0.4096, 0, 0], ["Cu", "1a", 0, 0, 0], ["Cu", "2d", "1/3", "2/3", 0.5], ["In", "3g", 0.7449, 0, 0.5]], "relaxed_in": "r²SCAN", "starting_structure": "a calculated one from the Materials Project"}, "values": {"mean_charges_e": {"Y": 1.61, "Cu": -1.08, "In": -0.53}, "charges_of_unlike_sites_e": {"Cu1": -0.77, "Cu2": -1.23}, "mean_basin_volumes_Å3": {"Y": 16.4, "Cu": 21.0, "In": 25.3}}, "ground_state": {"method": "r²SCAN", "program": "our DFT code", "energy_above_hull_meV_per_atom": 0, "magnetic_order": "none"}, "run_times": {"this_property": ["Our DFT code, r²SCAN single point with Bader charges (9 atoms, 637 k-points): 24 s on 4 vCPUs (AMD EPYC)."]}}